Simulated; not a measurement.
{"formula": "ScPd4Au3", "space_group": "I4/mmm", "property": "orbital make-up of the electronic states", "method": {"name": "r²SCAN, with Löwdin's projections of the states", "program": "our DFT code", "known_error": "In our tests on 61 crystals, our DFT code and VASP agreed within 0.05 eV on a centre and 1 point on a share nine times in ten, but another choice of orbitals often changes a share by 10 to 60% of itself, and typically moves a centre by 0.1 eV, or by 0.3 for an early metal's d and 0.7 for a metal's p."}, "notes": ["Our DFT code projects the states on free atoms' orbitals, made orthogonal by Löwdin's method, and our own script averages over energy, so counts and shares are approximate.", "A shell's centre is the mean energy of the middle 80% of its filled states, over all its element's atoms, and its marks are the means around their 10% and 90% points. Its count includes its share of the bonds, so a formally empty shell has one too.", "Energies are from the Fermi level, and states are counted down to −12 eV, or −17 for Sc 3d. A shell may have gaps between its marks, so its centre is a mean and needn't be a level. Weight in a distant band can pull a mark far out, and the centre too.", "Densities of states are of both spins, and are converged to about 5%, except beside narrow peaks and in dips. Those at the Fermi level are averaged over about 0.1 eV, so beside a steep edge they take in its tail.", "The d shell of Sc is wide enough to take in part of the neighbours' states, so its weight in the filled states and at the Fermi level can be too high.", "These states are calculated without spin–orbit coupling, which would split Au 5d."], "caution": "Some of these results are doubtful; see the notes after them.", "structure": {"cell": {"a": 4.131, "c": 15.26}, "sites": [["Sc", "2a", 0, 0, 0], ["Pd", "8g", 0, 0.5, 0.1228], ["Au", "2b", 0, 0, 0.5], ["Au", "4e", 0, 0, 0.2521]], "relaxed_in": "r²SCAN", "starting_structure": "a calculated one from the Alexandria database"}, "values": {"filled_shells": {"Sc 3d": {"electrons_per_atom": 1.7, "centre_eV": -3.04, "lower_mark_eV": -5.7, "upper_mark_eV": -0.9}, "Pd 4d": {"electrons_per_atom": 9.4, "centre_eV": -2.69, "lower_mark_eV": -5.1, "upper_mark_eV": -1.1}, "Au 5d": {"electrons_per_atom": 9.7, "centre_eV": -4.41, "lower_mark_eV": -5.8, "upper_mark_eV": -1.8}}, "states_at_the_fermi_level_per_eV_per_atom": 0.26, "mean_states_per_eV_per_atom_in_ranges_from_the_fermi_level": {"−1.5 to 0 eV": 0.8, "−0.3 to 0 eV": 0.19, "0 to 0.3 eV": 0.36, "0 to 1.5 eV": 0.37}, "shares_at_the_fermi_level_percent": {"Pd 4d": 30, "Au 5d": 14, "Sc 3d": 9, "the rest": 46}, "states_at_the_fermi_level_per_eV_per_atom_of_its_element": {"Sc 3d": 0.2, "Pd 4d": 0.16, "Au 5d": 0.098}}, "ground_state": {"method": "r²SCAN", "program": "our DFT code", "energy_above_hull_meV_per_atom": 9, "magnetic_order": "none"}, "notes_on_the_results": {"notes": ["Within 1.5 eV of the Fermi level the density of states, per eV and atom and averaged over about 0.1 eV, is highest (1.60) at −1.15 eV. Within 1.5 eV of the Fermi level it is lowest (0.19) at −0.15 eV.", "The rest of the states lies in shells that aren't named, such as most elements' outer s, or in no orbital, as between the atoms. At the Fermi level it is so large that the named shells are a poor description. Most metals' empty p shells aren't projected on, so their neighbours' counts and shares take in part of that weight."]}, "run_times": {"this_property": ["Our DFT code, r²SCAN single point with density of states (8 atoms, 9×9×9 k-mesh, 17×17×17 k-mesh for the density of states): 28 s on 16 vCPUs (AMD EPYC)."]}}